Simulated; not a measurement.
{"formula": "PrRe4Si2", "space_group": "Cmmm", "property": "plasma frequency and Fermi velocity", "method": {"name": "r²SCAN", "program": "Our DFT code and BoltzTraP2 26.3.1", "known_error": "In our tests on 28 metals, its plasma frequencies missed the measured ones by 13% in the median and were mostly too high, most of all in the magnets Fe and FeSn, at 1.7 and 2.6 times the measured."}, "notes": ["BoltzTraP2 interpolated the bands from 290 irreducible k-points. The sums over the Fermi surface are at 300 K, without spin–orbit coupling. The plasma frequency is Drude's, unscreened. All electrons are taken to have one mean free path λ, which isn't calculated. Correlations that make electrons heavier are left out.", "The remaining notes are on the crystal's structure and ground state.", "A real form can lie above another if it is made at high pressure or temperature. DFT can also misrank two forms, as r²SCAN puts rutile above anatase, and hcp Co above bcc.", "Pr is calculated as trivalent, with its 4f electrons held in the core, so their moment and levels are left out. Its PAW file is pslibrary's, regenerated with an added f projector that was set by agreement with VASP.", "The ground state's values with spin–orbit coupling are our DFT code's without it, plus the changes that VASP finds in r²SCAN, since our DFT code can't add it with our PAW files that hold 4f electrons in the core."], "caution": "The crystal's structure or ground state is in some doubt; see the notes after the results.", "structure": {"cell": {"a": 4.179, "b": 13.913, "c": 4.148}, "sites": [["Pr", "2a", 0, 0, 0], ["Re", "4i", 0, 0.3027, 0], ["Re", "4j", 0, 0.1925, 0.5], ["Si", "4j", 0, 0.4095, 0.5]], "relaxed_in": "r²SCAN", "starting_structure": "a calculated one from the Materials Project"}, "values": {"plasma_frequency_eV": 3.53, "rms_fermi_velocity_1e5_m_per_s": 3.73, "resistivity_times_mean_free_path_1e-16_ohm_m2": 16.1, "lowest_plasma_frequency_eV": 2.22, "highest_plasma_frequency_eV": 4.27, "resistivity_times_mean_free_path_along_best_axis_1e-16_ohm_m2": 11.3, "resistivity_times_mean_free_path_along_worst_axis_1e-16_ohm_m2": 34.2}, "ground_state": {"method": "r²SCAN", "program": "our DFT code", "energy_above_hull_meV_per_atom": 10, "magnetic_order_without_4f_moments": "none"}, "notes_on_the_results": {"notes": ["The plasma frequency is 4.27 eV along a, 3.78 along c and 2.22 along b, with a root mean square of 3.53.", "The resistivity times λ is 11.3 × 10⁻¹⁶ Ω m² along a, 14.4 along c and 34.2 along b, with a harmonic mean of 16.1.", "The remaining notes are on the crystal's structure and ground state.", "The crystal lies 10 meV per atom above another structure of this formula, one built by analogy with a form of NdRe₄Si₂, in space group Pnnm."]}, "run_times": {"this_property": ["Our DFT code, r²SCAN single point with band energies (7 atoms, 400 k-points, bands at 122 k-points): 16 s on 4 vCPUs (AMD EPYC).", "Our DFT code, r²SCAN single point with band energies, 2 runs (7 atoms, 400 k-points): 7 s (bands at 290 k-points) and 8 s (bands at 320 k-points) on 16 vCPUs (AMD EPYC).", "BoltzTraP2, band interpolation and Boltzmann transport, 2 runs (7 atoms, 5 bands): 4 s (122 irreducible k-points) and 5 s (290 irreducible k-points) on 4 vCPUs.", "Together these used 5.7 vCPU-minutes."]}}